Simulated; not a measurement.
{"formula": "CuFeRhO4", "space_group": "C222_1", "property": "magnetic ground state among collinear orders", "method": {"name": "r²SCAN+U (U = 2.5 eV on Fe)", "program": "dft", "known_error": "On oxides and halides with a U in our tests, it told rightly whether a magnet has a net moment or is an antiferromagnet in 158 of 184, missed measured ordered moments by 0.3 μB on average, and gave an order to 10 of 11 that really have none. Its competing phases and elements may have used any of our builds. Put on one zero, their energies agreed within 0.13 meV per atom in nine of ten, but about one magnetic run in fifty ended in another state."}, "notes": ["The moments are spins alone, and a site's is that within a sphere whose radius is about 0.4 of its atom's shortest bond.", "A label such as Cu1 counts that element's sites, in the structure's order.", "r²SCAN binds monovalent Cu in oxides too weakly against divalent Cu and the metal, by about 0.1 eV for each Cu atom in our test against measurement. So it makes Cu₂O unstable against CuO and Cu, though the real one is stable."], "caution": "Some of these results are doubtful; see the notes after them.", "structure": {"cell": {"a": 7.869, "b": 8.682, "c": 8.704}, "sites": [["Cu", "4a", 0.2455, 0, 0], ["Cu", "4b", 0, 0.2465, 0.25], ["Fe", "8c", 0.1228, 0.3773, 0.8769], ["Rh", "8c", 0.1277, 0.1274, 0.6251], ["O", "8c", 0.1139, 0.3895, 0.1087], ["O", "8c", 0.1208, 0.1072, 0.3917], ["O", "8c", 0.1307, 0.1444, 0.8586], ["O", "8c", 0.1329, 0.3624, 0.643]], "relaxed_in": "r²SCAN+U (U = 2.5 eV on Fe)", "starting_structure": "a calculated one from the Open Quantum Materials Database"}, "values": {"magnetic_order": "ferrimagnetic", "kind_of_order_is_decided_in_this_method": true, "net_moment_μB_per_formula_unit": 4.0, "magnetisation_T": 0.63, "site_moments_μB": {"Cu1": -0.52, "Cu2": -0.51, "Fe": 3.95, "Rh": -0.06, "O1": 0.13, "O4": 0.13, "O2": 0.03, "O3": 0.04}, "list_of_orders": [{"order": "the ground state's order (spins opposed in none of the Fe–Fe pairs at 2.98 Å, all of the Cu–Fe pairs at 3.49 Å and all at 3.56 Å)", "energy_meV_per_magnetic_atom": -16.3}, {"order": "spins opposed in half of the Fe–Fe pairs at 2.98 Å, 3/4 of the Cu–Fe pairs at 3.49 Å and 3/4 at 3.56 Å", "energy_meV_per_magnetic_atom": -9.8}, {"order": "spins opposed in half of the Fe–Fe pairs at 2.98 Å, half of the Cu–Fe pairs at 3.49 Å and half at 3.56 Å", "energy_meV_per_magnetic_atom": -5.9}, {"order": "spins opposed in all of the Fe–Fe pairs at 2.98 Å, half of the Cu–Fe pairs at 3.49 Å and half at 3.56 Å", "energy_meV_per_magnetic_atom": -3.1}, {"order": "parallel spins", "energy_meV_per_magnetic_atom": 0}]}, "ground_state": {"method": "r²SCAN+U", "program": "dft", "energy_above_hull_meV_per_atom": 41}, "notes_on_the_results": {"notes": ["By their coarse meshes of k-points, the list's energies can be several meV off.", "The crystal's relaxation began in space group P4_122 with 28 atoms in the primitive cell, and didn't keep that symmetry.", "Spins are parallel out to 3.02 Å, and opposed in all of the Cu1–Fe pairs at 3.33 Å and in all of the Cu2–Fe pairs at 3.34 Å.", "This is the lowest state found from 62 collinear starts. The list's distances and energies, per Cu or Fe atom, are from rougher runs with fewer k-points, on the structure relaxed from parallel spins. With the two compared states relaxed and with the full k-points, this state lies 42 meV per Cu or Fe atom below parallel spins. The list leaves out further states, from −4.2 up.", "This order ends lower than in the list, after a relaxation that strains the crystal by up to 6.2% and shifts atoms by up to 0.17 Å.", "This order would keep the crystal's symmetry, but gains by a distortion that changes it, to which another order led.", "The electrons with a U may settle in several states, and this is the lowest that a search found in this cell.", "The crystal has moments on Cu, which has no U, and in our tests on such compounds so narrow a gap in r²SCAN+U was typically a seventh of HSE06's."]}}